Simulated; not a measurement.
{"formula": "PdAu2Sn4", "space_group": "C2/m", "property": "Mössbauer parameters", "of": {"nucleus": "119Sn"}, "method": {"name": "r²SCAN", "program": "dft", "known_error": "In our tests its isomer shifts missed 27 measured ones by 0.12 mm/s on average, and its splittings were typically a quarter off, and too large for tin(II)."}, "notes": ["The parameters are for atoms at rest. Velocities are for the γ ray of 23.87 keV. The splitting has the sign of eQVzz, for the excited level's tabulated quadrupole moment Q of −132 mb (Stone, IAEA, INDC(NDS)-0833, 2021). A site's number counts its element's sites in the structure's order.", "The isomer shift is against CaSnO₃ or SnO₂, from the density at the nucleus by a straight line that is fitted to the measured shifts of 27 sites. How well it ranks similar crystals hasn't been tested.", "Spin–orbit coupling is left out, which can move the gradients at and beside Au and Sn. In our tests it moved some heavy elements' by next to nothing, and Bi's in Bi₂Se₃ by over half.", "Where the asymmetry is near 1, the signs and Vzz's axis say little."], "structure": {"cell": {"a": 12.945, "b": 4.21, "c": 6.879, "beta": 120.64}, "sites": [["Pd", "2a", 0, 0, 0], ["Au", "4i", 0.259, 0, 0.2744], ["Sn", "4i", 0.1046, 0, 0.4587], ["Sn", "4i", 0.3765, 0, 0.0349]], "relaxed_in": "r²SCAN", "starting_structure": "a calculated one from the Alexandria database"}, "values": {"sites": {"Sn1": {"isomer_shift_mm_per_s": 2.21, "quadrupole_splitting_mm_per_s": 0.66, "Vzz_1e21_V_per_m2": 6.88, "asymmetry": 0.99}, "Sn2": {"isomer_shift_mm_per_s": 2.33, "quadrupole_splitting_mm_per_s": -1.25, "Vzz_1e21_V_per_m2": 14.8, "asymmetry": 0.33, "Vzz_axis": "at 87° to its shortest bond (to Pd)"}}, "mean_isomer_shift_mm_per_s": 2.27}, "ground_state": {"method": "r²SCAN", "program": "dft", "energy_above_hull_meV_per_atom": 0, "magnetic_order": "none"}, "notes_on_the_results": {"notes": ["At Sn1 the asymmetry is so near 1 that the quadrupole splitting and Vzz have no sign.", "By Löwdin's projections, Sn1's valence shell holds 1.60 s and 2.64 p electrons, of which the p orbital along the axis of Vzz holds 0.84 electrons, and the two across it 0.90 each on average; Sn2's valence shell holds 1.63 s and 2.50 p electrons, of which the p orbital along the axis of Vzz holds 0.73 electrons, and the two across it 0.88 each on average. These counts move charge from anions to cations, so they compare only between sites with like neighbours, and to about 0.03 electron. In our tests an imbalance of under 0.2 electron followed the gradient poorly. In a few test crystals an s electron was worth about +3.6 mm/s of shift, and a p electron −0.4."]}, "run_times": {"this_property": ["r²SCAN single point with electric field gradients, 2 runs (7 atoms): 14 s (1,250 k-points) and 26 s (2,560 k-points) on 16 vCPUs (AMD EPYC).", "r²SCAN single point (7 atoms, 560 k-points): 14 s on 16 vCPUs (AMD EPYC).", "Together these used 14 vCPU-minutes."]}}